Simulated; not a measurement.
{"formula": "Ba2YMoO6", "space_group": "P-1", "property": "Raman spectrum", "method": {"name": "harmonic modes at Γ, from force constants by displacements in r²SCAN+U", "program": "The DFT code, with our own scripts for the modes and their symmetries", "known_error": "In our tests on 11 magnets with a gap, ten of them with a U, half of 62 measured Raman lines were met within 1.2%, and nine in ten within 3.8%."}, "notes": ["Only a few kinds of bond are examined in naming a mode's motion, so it may also stretch others.", "Scattering by magnons is left out.", "The remaining notes are on the crystal's structure and ground state.", "The crystal's structure is within 0.1 Å of space group C2/m.", "The gap in r²SCAN+U may be too narrow, but a U on Mo or W can also open a gap in a crystal that is really a metal.", "r²SCAN+U can choose the wrong magnetic order, or give one to a crystal that really has none.", "A U can give moments to a compound with one d electron that really has none, as it does the metal SrVO₃, and VO₂, whose ions really pair.", "With a U, an order of the d orbitals can distort a crystal far more than it really does."], "caution": "Some of these results are doubtful; see the notes after them.", "values": {"lines_allowed_by_symmetry": 12, "strongest_line_cm-1": null, "strongest_line_percent_of_area": null, "strongest_line_efficiency_1e-9_per_cm_per_sr": null, "total_efficiency_1e-9_per_cm_per_sr": null, "lines": [{"frequency_cm-1": 25, "symmetry": "Ag", "kinetic_energy_and_motion": "O 96%; turns MoO₆ groups"}, {"frequency_cm-1": 64, "symmetry": "Ag", "kinetic_energy_and_motion": "O 98%; turns MoO₆ groups"}, {"frequency_cm-1": 92, "symmetry": "Ag", "kinetic_energy_and_motion": "O 86%; turns MoO₆ groups"}, {"frequency_cm-1": 100, "symmetry": "Ag", "kinetic_energy_and_motion": "Ba 97%"}, {"frequency_cm-1": 102, "symmetry": "Ag", "kinetic_energy_and_motion": "Ba 96%"}, {"frequency_cm-1": 105, "symmetry": "Ag", "kinetic_energy_and_motion": "Ba 84%, O 16%"}, {"frequency_cm-1": 306, "symmetry": "Ag", "kinetic_energy_and_motion": "O 99%; bends MoO₆ groups"}, {"frequency_cm-1": 314, "symmetry": "Ag", "kinetic_energy_and_motion": "O 99%; bends MoO₆ groups"}, {"frequency_cm-1": 344, "symmetry": "Ag", "kinetic_energy_and_motion": "O 99%; bends MoO₆ groups"}, {"frequency_cm-1": 535, "symmetry": "Ag", "kinetic_energy_and_motion": "O 100%; stretches Mo–O antisymmetrically"}, {"frequency_cm-1": 558, "symmetry": "Ag", "kinetic_energy_and_motion": "O 100%; stretches Mo–O antisymmetrically"}, {"frequency_cm-1": 798, "symmetry": "Ag", "kinetic_energy_and_motion": "O 100%; stretches Mo–O symmetrically"}], "optical_modes_by_where_symmetry_allows_them": {"Raman": "12Ag", "infrared": "15Au"}}, "structure": {"cell": {"a": 5.915, "b": 5.927, "c": 5.932, "alpha": 119.29, "beta": 119.25, "gamma": 91.13}, "sites": [["Ba", "2i", 0.249, 0.7485, 0.4977], ["Y", "1a", 0, 0, 0], ["Mo", "1e", 0.5, 0.5, 0], ["O", "2i", 0.2407, 0.7157, 0.9993], ["O", "2i", 0.2648, 0.2647, 0.5247], ["O", "2i", 0.2897, 0.2469, 0.9955]], "relaxed_in": "r²SCAN+U (U = 2.7 eV on Mo)", "starting_structure": "a calculated one from the Materials Cloud three-dimensional crystals database, as copied in the data set Massive Atomic Diversity"}, "ground_state": {"method": "r²SCAN+U", "program": "dft", "energy_above_hull_meV_per_atom": 0, "magnetic_order": "antiferromagnetic"}, "notes_on_the_results": {"notes": ["The lines' areas aren't calculated. The DFT code gives a magnet's only in a GGA, and in PBEsol without a U this one has no gap, or almost none.", "In its harmonic spectrum, by frozen waves, a mode at Γ or on the zone's boundary is too soft, beside the calculation's noise, to be sure of its frequency or that it's real.", "The remaining notes are on the crystal's structure and ground state.", "The crystal's relaxation began in space group Fm-3m with 10 atoms in the primitive cell, and didn't keep that symmetry.", "Against the structure on which the magnetic orders were first compared, the lowest one's relaxation strains the crystal by up to 1.5% and shifts atoms by up to 0.20 Å."]}, "run_times": {"this_property": ["r²SCAN+U finite-difference Γ-point phonons with their ground state (40 atoms, 48 k-points, spin-polarised): 3.8 h on 16 vCPUs (Intel Xeon).", "PBEsol single point (40 atoms, 16 k-points, spin-polarised): 23 s on 16 vCPUs (Intel Xeon).", "Together these used 61 vCPU-hours."]}}